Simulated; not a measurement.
{"formula": "Mn11Fe(PO4)12", "space_group": "Pm", "property": "band gap", "method": {"name": "HSE06, without phonons or spin–orbit coupling", "program": "dft", "known_error": "In our tests on 44 magnetic insulators of 3d metals, HSE06 missed the measured gap, mostly an edge of absorption, by 0.7 eV on average, and was usually too wide."}, "notes": ["Whether the gap is direct is left open, since the calculated cell is nearly 3 copies of a smaller one, whose bands it folds together.", "Excitations within a partly filled d shell can absorb light far below this gap.", "The remaining notes are on the crystal's structure and ground state.", "r²SCAN+U can choose the wrong magnetic order, or give one to a crystal that really has none."], "caution": "The crystal's structure or ground state is in some doubt; see the notes after the results.", "structure": {"cell": {"a": 4.809, "b": 17.786, "c": 9.69, "beta": 90.12}, "sites": [["Mn", "1a", 0, 0, 0], ["Mn", "1a", 0.3321, 0, 0.4999], ["Mn", "1b", 0.5018, 0.5, 0.9286], ["Mn", "2c", 0.0023, 0.334, 0.9997], ["Mn", "2c", 0.3383, 0.3335, 0.4986], ["Mn", "2c", 0.5002, 0.1669, 0.9267], ["Mn", "2c", 0.8325, 0.1671, 0.4259], ["Fe", "1b", 0.8622, 0.5, 0.4373], ["P", "1a", 0.5173, 0, 0.8111], ["P", "1a", 0.8147, 0, 0.3107], ["P", "1b", 0.0254, 0.5, 0.1161], ["P", "1b", 0.316, 0.5, 0.6218], ["P", "2c", 0.0183, 0.167, 0.1156], ["P", "2c", 0.316, 0.1672, 0.6152], ["P", "2c", 0.5195, 0.3334, 0.8109], ["P", "2c", 0.817, 0.3349, 0.3113], ["O", "1a", 0.129, 0, 0.3358], ["O", "1a", 0.2033, 0, 0.8362], ["O", "1a", 0.565, 0, 0.6552], ["O", "1a", 0.7665, 0, 0.1548], ["O", "1b", 0.0761, 0.5, 0.2706], ["O", "1b", 0.2571, 0.5, 0.7764], ["O", "1b", 0.6257, 0.5, 0.5976], ["O", "1b", 0.7111, 0.5, 0.0903], ["O", "2c", 0.0667, 0.1671, 0.2716], ["O", "2c", 0.1319, 0.3344, 0.336], ["O", "2c", 0.1645, 0.0993, 0.0462], ["O", "2c", 0.165, 0.2344, 0.0461], ["O", "2c", 0.1705, 0.4324, 0.0454], ["O", "2c", 0.1648, 0.4332, 0.5486], ["O", "2c", 0.1689, 0.0997, 0.5452], ["O", "2c", 0.1698, 0.235, 0.5459], ["O", "2c", 0.2054, 0.3333, 0.8357], ["O", "2c", 0.268, 0.1668, 0.771], ["O", "2c", 0.5677, 0.3337, 0.6549], ["O", "2c", 0.6299, 0.1672, 0.5899], ["O", "2c", 0.6668, 0.4009, 0.8802], ["O", "2c", 0.6644, 0.0676, 0.8807], ["O", "2c", 0.666, 0.2657, 0.8802], ["O", "2c", 0.6685, 0.0676, 0.3803], ["O", "2c", 0.6709, 0.267, 0.3805], ["O", "2c", 0.704, 0.167, 0.0907], ["O", "2c", 0.6728, 0.4025, 0.3823], ["O", "2c", 0.7694, 0.3349, 0.1553]], "relaxed_in": "r²SCAN+U (U = 1.7 eV on Mn and 2.5 eV on Fe)", "starting_structure": "a calculated one from the Materials Project"}, "values": {"band_gap_eV": 2.93, "gap_type": null, "least_direct_gap_eV": null, "sizes_of_the_largest_moments_within_atomic_spheres_μB": {"Fe": 4.01, "Mn": 3.29}}, "ground_state": {"method": "r²SCAN+U", "program": "dft", "energy_above_hull_meV_per_atom": 15, "band_gap_eV": 1.46, "magnetic_order": "ferrimagnetic", "kind_of_order_is_decided_in_this_method": false}, "notes_on_the_results": {"notes": ["The remaining notes are on the crystal's structure and ground state.", "The magnetic order is undecided, since the lowest states are too close to rank with confidence."]}, "run_times": {"this_property": ["HSE06 single point with band energies (72 atoms, 8 k-points, bands at 6 k-points, spin-polarised): 8.1 min on 32 vCPUs (Intel Xeon)."]}}